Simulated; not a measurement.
{"formula": "Ni7GaAs2Te2", "space_group": "I4/mmm", "property": "optical response and colour of a metal", "method": {"name": "r²SCAN", "program": "dft", "known_error": "In our tests on 21 metals, its reflectance near 633 nm missed the measured one by 4 percentage points in the median, but by 19 to 28 in copper, TiN and AuAl₂, and in an earlier test by 38 in VN."}, "notes": ["The spectrum is that of independent particles, without local fields or spin–orbit coupling. The free electrons' damping isn't calculated, but taken as 0.1 eV. The transitions between bands are smeared by 0.1 eV, and their lifetimes, which would smooth peaks and dips, are left out.", "A reflectance is a flat surface's at normal incidence, and the colour is that of its mirror reflection in daylight. They and ε are means over polarisations. The film is free-standing and has that mean ε, and the sunlight is AM1.5G. The sphere is far smaller than the wavelength, and a value for a range is a mean over photon energy.", "The lowest plasmon is taken as the first energy at which ε₁ rises through zero with an ε₂ under 2, or under 5 if that zero is sharp. The strongest peak of energy loss can lie far higher. Over 8 eV ε₁ often grazes zero, so the plasmon can be many eV wide, and another zero could have counted. Its energy hasn't been tested against measurement."], "values": {"unscreened_plasma_energy_of_free_electrons_eV": 4.73, "least_unscreened_plasma_energy_over_polarisations_eV": 1.56, "polarisation_of_plasmon_and_onset": "across c", "lowest_plasmon_eV": 18.37, "interband_onset_eV": null, "reflectance_percent": {"450 nm": 58, "550 nm": 64, "633 nm": 66, "650 nm": 67}, "permittivity_at_633_nm": {"ε1": -10, "ε2": 18}, "interband_ε2": {"0.5 eV": 44, "0.75 eV": 54, "1 eV": 67, "1.25 eV": 45, "1.5 eV": 29, "2 eV": 18, "3 eV": 8.8, "5 eV": 6.0}, "plasmonic_quality_−ε1/ε2_at_633_nm": 0.55, "colour_CIELAB": {"L*": 84, "a*": 0, "b*": 5, "C*": 5}, "sunlight_absorbed_by_an_opaque_piece_percent": 32, "daylight_through_a_10_nm_film_percent": 26, "width_of_hyperbolic_range_eV": 0.26, "absorption_of_a_small_sphere_in_water_um2_per_um3": {"400 to 700 nm": 20, "700 to 1350 nm": 3.1}, "mean_interband_ε2_from_800_to_2500_nm": 49}, "structure": {"cell": {"a": 3.659, "c": 27.368}, "sites": [["Ni", "2a", 0, 0, 0], ["Ni", "4e", 0, 0, 0.1988], ["Ni", "8g", 0, 0.5, 0.0625], ["Ga", "2b", 0, 0, 0.5], ["As", "4e", 0, 0, 0.1135], ["Te", "4e", 0, 0, 0.2927]], "relaxed_in": "r²SCAN", "starting_structure": "a calculated one from the Alexandria database"}, "ground_state": {"method": "r²SCAN", "program": "dft", "energy_above_hull_meV_per_atom": 54, "magnetic_order": "none"}, "notes_on_the_results": {"notes": ["The free electrons' plasma energy is 4.73 eV (5.7 across c and 1.6 along c). The plasmon is given for light polarised across c, where the crystal conducts best. That polarisation's ε₁ first rises through zero at 5.81 eV, but with an ε₂ of 4.2 that is too damped to count as a plasmon. With such a loss a zero counts only if its width is under a fifth of its energy, and this one's width is 2.09 eV. The lowest zero that is sharp, or has little loss, is the plasmon at 18.37 eV.", "Up to 8 eV, the mean ε₂ of the transitions between bands has a local peak of 68 at 1.0 eV. For light polarised across c, the ε₂ of the transitions between bands is already over 1 at 0.3 eV, the lowest energy that is looked at, so no onset is given. A clear window, in which it stays under 1 just above the plasmon, is looked for only where the plasmon lies under 5 eV.", "At 633 nm, depending on the polarisation, it reflects 68% across c and 62% along c, a contrast of 6 points.", "The absorption of a small sphere of it in water has no strong, clear peak between 0.5 and 5 eV, but rises to 85 μm² per μm³ by 5 eV. The sphere's plasmon needs ε₁ near −3.5 and a small ε₂.", "From 0.3 eV, the lowest energy that is looked at, to 0.56 eV the crystal is hyperbolic: ε₁ is negative for one polarisation and positive for another, and in both larger in size than ε₂. The loss matters least at 0.37 eV, where ε is −187 + 113i across c and 55 + 42i along c. Its upper end is set by the positive ε₁, and just beyond it ε is 52 + 53i along c."]}, "run_times": {"this_property": ["r²SCAN single point with independent-particle optics (12 atoms, 324 k-points, 162-point k-mesh for the optics, 195 bands, k·p interpolation between the k-points): 4.4 min on 4 vCPUs (Intel Xeon)."]}}